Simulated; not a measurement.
{"formula": "La4FeBi2", "space_group": "I4/mmm", "property": "a calculation that gave no result", "of": {"calculation": "a core-hole calculation", "settings": {"element": "La"}}, "method": {"name": "a core-hole calculation in r²SCAN, for the crystal as relaxed in r²SCAN+rVV10", "program": "VASP 6.6.1"}, "notes": ["The remaining notes are on the crystal's structure and ground state.", "r²SCAN puts the magnetic metals Cr, Fe and Co too low in energy beside many of their compounds, so one that has been made can seem unstable, most of all where that element is among its competing phases."], "caution": "The crystal's structure or ground state is in some doubt; see the notes after the results.", "structure": {"cell": {"a": 4.96, "c": 17.814}, "sites": [["La", "4c", 0, 0.5, 0], ["La", "4e", 0, 0, 0.1676], ["Fe", "2a", 0, 0, 0], ["Bi", "4e", 0, 0, 0.3562]], "relaxed_in": "r²SCAN+rVV10", "starting_structure": "a calculated one from the Alexandria database"}, "ground_state": {"method": "r²SCAN+rVV10", "program": "our DFT code", "energy_above_hull_meV_per_atom": 116, "magnetic_order": "ferromagnetic", "kind_of_order_is_decided_in_this_method": false}, "notes_on_the_results": {"notes": ["It was stopped before it finished.", "The remaining notes are on the crystal's structure and ground state.", "The magnetic order is undecided, since the lowest states are too close to rank with confidence. DFT often gives a metal weak moments that the real one lacks, so this one's may not be real."]}, "run_times": {"this_calculation": ["VASP, r²SCAN ground state with its core levels (7 atoms, 392 k-points, spin-polarised): 63 min on 16 vCPUs (Intel Xeon).", "VASP, r²SCAN ΔSCF core-level binding energy from a ground state and a core-hole run, unfinished (56 atoms, 25 k-points, spin-polarised): 16 h on 16 vCPUs (AMD EPYC).", "Together these used 273 vCPU-hours."]}}